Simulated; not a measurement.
{"formula": "UN", "space_group": "Fm-3m", "property": "relaxed structure and ground state", "method": {"name": "PBE0", "program": "dft", "in_general": "The crystal is relaxed with density functional theory in a plane-wave PAW code, using PBE0, a hybrid functional with a quarter of exact exchange, with spin. DFT starts from a learned potential's guess (PET-MAD or PET-OMat) where that lies near the starting structure, and from the starting structure too where the guess goes far. A few collinear magnetic orders are tried wherever a moment survives, and the relaxation keeps the starting symmetry unless such an order lowers it. All this is at 0 K, for perfectly ordered crystals, without zero-point energy, spin–orbit coupling, a Hubbard U or long-range dispersion forces. Here r²SCAN relaxes each crystal first and searches its magnetic orders. PBE0 then relaxes it again on a coarser k-mesh, and its energy is corrected to the usual mesh by the change that r²SCAN shows between the two. In HSE06, where we tested it, that leaves an error of about 2 meV per atom in an insulator, and up to 20 in a metal. Where both functionals give a crystal no moments and a gap of over 0.15 eV, and r²SCAN shows that the coarser mesh displaces its structure, that is corrected in the same way.", "caveats": ["Elemental U has several states of the f electrons in PBE0, and we haven't checked that the lowest is found. So a formation energy is less sure than usual.", "The moments on uranium are the spins alone, without the orbital moment, which opposes the spin and is usually as large or larger. The real moments on uranium, and their order, may be quite different, and in many such metals they vanish."]}, "notes": ["The moments on uranium are the spins alone, without the orbital moment, which opposes the spin and is usually as large or larger. The real moments on uranium, and their order, may be quite different, and in many such metals they vanish.", "Uranium has no stable isotope, so this crystal is radioactive.", "PBE0 began from r²SCAN's result, and ran on a coarser k-mesh. Its energy is corrected to the usual mesh by the change that r²SCAN shows between the two, which in a metal leaves it uncertain by 5 to 20 meV per atom.", "Elemental U has several states of the f electrons in PBE0, and we haven't checked that the lowest is found. So a formation energy is less sure than usual."], "structure": {"cell": {"a": 4.93}, "sites": [["U", "4a", 0, 0, 0], ["N", "4b", 0.5, 0.5, 0.5]], "relaxed_in": "PBE0", "starting_structure": "a measured one from the Crystallography Open Database", "before_relaxation": {"space_group": "Fm-3m", "cell": {"a": 4.89}, "sites": [["U", "4a", 0, 0, 0], ["N", "4b", 0.5, 0.5, 0.5]]}}, "values": {"volume_Å3_per_atom": 14.98, "density_g_per_cm3": 13.97, "formation_energy_eV_per_atom": -1.715, "band_gap_eV": 0.0, "magnetic_order": "ferrimagnetic", "net_spin_moment_μB_per_formula_unit": 0.21, "largest_atomic_spin_moment_μB": 1.78}, "measured": ["Measured at an unlisted temperature: a = 4.890 Å (Monatshefte für Chemie 110, 1109, 1979; COD 1537957). The relaxed volume is 2.5% larger."], "notes_on_the_results": {"notes": ["Relaxed UN: space group Fm-3m, 2 atoms in the primitive cell, 14.98 Å³ per atom, 13.97 g/cm³", "Neighbours: U has 6 N at 2.47 Å and 12 U at 3.49 Å [UN₆ octahedron]. N has 6 U at 2.47 Å.", "Formation energy: −1.715 eV per atom, from α-U (space group Cmcm) and N₂ molecules.", "Magnetism: undecided, since PBE0 can't rank its best parallel and opposed orders. The results here are for the one that is ferrimagnetic, with a net moment of 0.21 μB per formula unit (μ₀M = 0.083 T). Spins are opposed in half of the U–U pairs at 3.49 Å and in all at 4.93 Å. The pairs that N bridges at over 140° are U–N–U at 4.93 Å (180°), all opposed. The moments within atomic spheres, whose radii are about 0.4 of each atom's shortest bond and so grow with it, are U 1.78 and −1.52 μB. r²SCAN searched the magnetic orders from seven collinear starts, and its best with opposed spins was then relaxed in PBE0, as were parallel spins. In PBE0 it lies 39 meV per U below them, give or take 40 on these k-meshes, which is too little to rank them. The order that can't be ranked against this one has a net moment. In r²SCAN itself, the best order with opposed spins lies 16.4 meV per U below parallel spins.", "The d or f electrons can settle in several states. Started from orbitals that a U had ordered, they end 30 meV per atom lower than from the usual start, before PBE0 moves any atom, and that state is given. The U itself isn't in the result.", "This state strains the crystal by up to 1.5% and shifts atoms by up to 0.05 Å, which is averaged out in the structure above. Before that averaging, half of U has 6 N (4 at 2.43 and 2 at 2.45 Å) and half has 6 N (4 at 2.47 and 2 at 2.54 Å).", "r²SCAN had relaxed the crystal to 14.80 Å³ per atom.", "Band gap (PBE0): none, so it is a metal."], "on_the_method": {"caveats": ["Its ground state is ferrimagnetic by opposed spins, unequal in size or number, on sites that are all alike in the starting structure."]}}, "run_times": {"this_calculation": ["r²SCAN single point, 12 runs: from 3 s (2 atoms, 7×7×7 k-mesh, spin-polarised) to 83 s (4 atoms, 864 k-points, spin-polarised) on 4 vCPUs (Intel Xeon), summing to 5.3 min.", "r²SCAN single point (4 atoms, 3,600 k-points, spin-polarised): 94 s on 16 vCPUs (Intel Xeon).", "r²SCAN relaxation, 3 runs (2 atoms, spin-polarised): from 31 s (15×15×15 k-mesh, 5 steps) to 77 s (20×20×20 k-mesh, 5 steps) on 4 vCPUs (Intel Xeon), summing to 2.6 min.", "r²SCAN relaxation, 3 runs (spin-polarised): from 32 s (8 atoms, 400 k-points, 6 steps) to 80 s (4 atoms, 4,000 k-points, 4 steps) on 16 vCPUs (Intel Xeon), summing to 2.5 min.", "r²SCAN+U single point, 15 runs: from 3 s (2 atoms, 7×7×7 k-mesh, spin-polarised) to 30 s (2 atoms, 19×19×19 k-mesh, spin-polarised) on 4 vCPUs (AMD EPYC), summing to 3.4 min.", "r²SCAN+U single point (4 atoms, 4,000 k-points, spin-polarised): 77 s on 16 vCPUs (AMD EPYC).", "r²SCAN+U search for the lowest filling of the orbitals, 2 runs (spin-polarised, light settings): 5 s (4 atoms, 49 k-points) and 10 s (2 atoms, 5×5×5 k-mesh) on 4 vCPUs (AMD EPYC).", "PBE0 single point, 4 runs (spin-polarised): from 2.2 min (2 atoms, 12×12×12 k-mesh) to 2.1 h (4 atoms, 864 k-points) on 16 vCPUs, summing to 2.3 h.", "PBEsol+U single point, 9 runs (spin-polarised): from 1 s (2 atoms, 5×5×5 k-mesh) to 5 s (4 atoms, 49 k-points) on 4 vCPUs (AMD EPYC), summing to 26 s.", "PBEsol+U search for the lowest filling of the orbitals, 2 runs (spin-polarised, light settings): 7 s (2 atoms, 5×5×5 k-mesh) and 13 s (4 atoms, 49 k-points) on 4 vCPUs (AMD EPYC).", "PBE0 relaxation, 2 runs (spin-polarised): 18 min (2 atoms, 12×12×12 k-mesh, 6 steps) and 1.8 h (4 atoms, 864 k-points, 7 steps) on 16 vCPUs.", "Together these used 73 vCPU-hours."]}}